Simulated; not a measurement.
{"formula": "K2AuSbBr6", "space_group": "P1", "property": "orbital make-up of the electronic states", "method": {"name": "r²SCAN+rVV10, with Löwdin's projections of the states", "program": "our DFT code", "known_error": "In our tests on 61 crystals, our DFT code and VASP agreed within 0.05 eV on a centre and 1 point on a share nine times in ten, but another choice of orbitals often changes a share by 10 to 60% of itself, and typically moves a centre by 0.1 eV, or by 0.3 for an early metal's d and 0.7 for a metal's p."}, "notes": ["Our DFT code projects the states on free atoms' orbitals, made orthogonal by Löwdin's method, and our own script averages over energy, so counts and shares are approximate.", "A shell's centre is the mean energy of the middle 80% of its filled states, over all its element's atoms, and its marks are the means around their 10% and 90% points. Its count includes its share of the bonds, so a formally empty shell has one too.", "Energies are from the valence-band top, and states are counted down to −12 eV, or −17 for K 3p, Sb 5s, Sb 5p and Br 4p. A shell may have gaps between its marks, so its centre is a mean and needn't be a level. Weight in a distant band can pull a mark far out, and the centre too.", "The shares of the highest filled and the lowest empty state are means over any states that are degenerate with them. Those within 0.3 eV can differ, since a flatter band nearby can outweigh that state.", "The rest of the states lies in shells that aren't named, such as most elements' outer s, or in no orbital, as between the atoms. Most metals' empty p shells aren't projected on, so their neighbours' counts and shares take in part of that weight.", "These states are calculated without spin–orbit coupling, which would split Au 5d, Br 4p and Sb 5p.", "The remaining notes are on the crystal's structure and ground state.", "In our tests on compounds of Rh, Ir, Pd, Pt or Au with oxygen or a halogen, the gap in r²SCAN+rVV10 was typically 30 to 50% narrower than HSE06's, which may itself be too wide.", "With spin–orbit coupling a gap in r²SCAN+rVV10 is usually too narrow, so it needn't be nearer the real one than the gap without."], "caution": "The crystal's structure or ground state is in some doubt; see the notes after the results.", "values": {"filled_shells": {"K 3p": {"electrons_per_atom": 6.0, "centre_eV": -12.95, "lower_mark_eV": -13.0, "upper_mark_eV": -12.9}, "Au 5d": {"electrons_per_atom": 9.7, "centre_eV": -2.31, "lower_mark_eV": -4.2, "upper_mark_eV": -1.0}, "Sb 5s": {"electrons_per_atom": 1.9, "centre_eV": -7.71, "lower_mark_eV": -11.6, "upper_mark_eV": -0.4}, "Sb 5p": {"electrons_per_atom": 2.2, "centre_eV": null, "lower_mark_eV": null, "upper_mark_eV": -2.5}, "Br 4p": {"electrons_per_atom": 5.5, "centre_eV": -2.24, "lower_mark_eV": -4.2, "upper_mark_eV": -0.9}}, "shares_within_0.3_eV_of_the_valence_band_top_percent": {"Br 4p": 70, "Sb 5s": 14, "Au 5d": 11, "Sb 5p": 1, "the rest": 4}, "shares_within_0.3_eV_of_the_conduction_band_bottom_percent": {"Sb 5p": 45, "Br 4p": 28, "Au 5d": 3, "Sb 5s": 1, "the rest": 24}, "shares_of_the_highest_filled_state_percent": {"Br 4p": 69, "Sb 5s": 14, "Au 5d": 12, "the rest": 5}, "shares_of_the_lowest_empty_state_percent": {"Sb 5p": 48, "Br 4p": 25, "Au 5d": 2, "Sb 5s": 1, "the rest": 23}}, "structure": {"cell": {"a": 7.855, "b": 7.8, "c": 7.711, "alpha": 59.28, "beta": 90.57, "gamma": 61.73}, "sites": [["K", "1a", 0, 0, 0], ["K", "1a", 0.4589, 0.0542, 0.3723], ["Au", "1a", 0.2204, 0.6146, 0.826], ["Sb", "1a", 0.6868, 0.5873, 0.1514], ["Br", "1a", 0.0191, 0.1139, 0.3504], ["Br", "1a", 0.3747, 0.0748, 0.9233], ["Br", "1a", 0.4557, 0.4772, 0.3775], ["Br", "1a", 0.5627, 0.5101, 0.8276], ["Br", "1a", 0.88, 0.6185, 0.407], ["Br", "1a", 0.868, 0.7722, 0.8098]], "relaxed_in": "r²SCAN+rVV10", "starting_structure": "a calculated one from the Alexandria database"}, "ground_state": {"method": "r²SCAN+rVV10", "program": "our DFT code", "energy_above_hull_meV_per_atom": 66, "magnetic_order": "none"}, "notes_on_the_results": {"notes": ["Part of Sb 5p lies far down, among the s bands, which pull its lower mark down to −12.8 eV, and can pull its centre too, which comes out at −4.53 eV, so neither is given as a value.", "The highest energy at which K 3p holds most of the states is −12.85 eV, and the next band begins 3.95 eV above that.", "The remaining notes are on the crystal's structure and ground state.", "The crystal's relaxation moved far from the starting structure."]}, "run_times": {"this_property": ["Our DFT code, r²SCAN+rVV10 single point with density of states (10 atoms, 4×4×4 k-mesh, 9×9×9 k-mesh for the density of states): 2.9 min on 16 vCPUs (Intel Xeon)."]}}